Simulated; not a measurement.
{"material": "amorphous Ge₃₈Sb₁₁Se₅₁", "family": "infrared chalcogenide glasses", "design": {"base": "Se", "second": "Sb", "second_percent": 11, "third": "Ge", "third_percent": 38, "fourth": null, "fourth_percent": 0}, "nominal_atomic_percent": {"Ge": 38.0, "Sb": 11.0, "Se": 51.0}, "method": "One cell of this glass, which learned potentials quenched from the melt and DFT then relaxed. One cell's values scatter about the glass's. The melts were cooled under a load, which was chosen to bring six trial glasses near their measured densities. So fast a quench leaves more disorder than a real glass has, and the composition may really crystallise or unmix. The cells were relaxed in r²SCAN+rVV10 at one k-point, without spin, first by VASP and then more tightly by our DFT code, which moved this cell's atoms by up to 0.30 Å. The density, the neighbours, the spectrum and HSE06's levels are our DFT code's, of the cells as it left them. The moduli, the formation energy and any dielectric constant are VASP's, of the cells as VASP had left them. A cell counts as relaxed if no force is over 0.15 eV/Å. A learned potential proposes how the ions follow a strain or a field, and directions in which it slides are pinned. That can leave one cell's modulus a fifth too high. The moduli are Voigt's averages, an upper bound. Neighbours are counted within 0.4 Å of the sum of their covalent radii but not across four-membered rings, and their means are over the atoms. The mean bond length averages each kind of bond's median. The formation energy is from the elements' crystals and molecules, whose runs had their own cutoff and k-meshes, with no correction. The electrons' responses are plain r²SCAN's. The spectrum is our DFT code's, of independent electrons on a 2×2×2 mesh, with the empty bands raised by HSE06's shift. Tauc's line is fitted where α is 100,000 to 400,000 per cm. The index is at 1550 nm, from that spectrum alone. The index leaves out the defects' absorption, below the Tauc gap or under 0.25 eV in r²SCAN. From that cut up to the foot of the range of Tauc's fit, or to 0.2 eV above the cut if that is higher, ε₂ is capped by a curve of Tauc's form, (1 − cut/E)², which is scaled to meet the spectrum there, so that ε₂ falls to zero with no step. That shape is a choice. The cut, and the share of ε₂ that the cap keeps, are the whole glass's. A nearly gapless cell's index can be a fifth from the others'. In plain r²SCAN this cell's gap is 0.37 eV at Γ, but 0.22 eV on the spectrum's mesh, so a gap at Γ overstates its band gap.", "check_against_measurements": {"summary": "Against measurements on chalcogenide films and glasses, this method's mean error, and its root-mean-square error in a change, were: density 3% low and 4% (32 cases, and 1 with no value); Young's modulus 14% low and 20% (32 cases); index 7% high and 11% (18 cases); dielectric constant κ 4% high and 24% (8 cases, and 2 with no value); Tauc gap 22% low and 29% (27 cases). Over amorphous materials of all sorts, they were 1% high and 2% for 50 bond lengths, and 1% high and 13% for 53 coordination numbers. Between like materials the Tauc gap did no better than predicting no change. There were too few cases to judge dielectric constant κ. No formation energy or thermal conductivity was compared. The check didn't have the cap on the spectrum, or our DFT code's relaxation, spectra and levels, so the errors with those are untested.", "properties": {"density": {"bar": "met", "least_change_taken_as_resolved": "10%"}, "Young's modulus": {"bar": "missed, with an error in a change of 20%, against a bar of 13% and 44% for predicting no change", "least_change_taken_as_resolved": "22%"}, "refractive index": {"bar": "missed, with an error in a change of 11%, against a bar of 3.5% and 22% for predicting no change", "least_change_taken_as_resolved": "13%"}, "mean bond length": {"bar": "missed, with an error in a change of 2.7% among films, against a bar of 2% and 22% for predicting no change", "least_change_taken_as_resolved": "4%"}, "mean coordination number": {"bar": "missed, with an error in a change of 13% (15% among films), against a bar of 10% and 69% for predicting no change", "least_change_taken_as_resolved": "17%"}}, "failed": {"Tauc gap, between like materials": "an error in a change of 29%, against a bar of 9% and 24% for predicting no change"}}, "atoms_in_the_cell": {"Ge": 39, "Sb": 12, "Se": 53}, "density_g_per_cm3": 4.849, "mean_coordination": 2.885, "mean_bond_length_angstrom": 2.491, "formation_energy_ev_per_atom": -0.135, "refractive_index": 3.334, "tauc_gap_ev": 1.016, "hse06_gap_between_levels_at_gamma_ev": 0.57, "failures": ["It gave no response to a field. As VASP had left it, its gap in r²SCAN is under 0.25 eV, which is too narrow for a finite field.", "It gave no elastic constants. They came out unstable, which this method's noise can cause."], "structure_from_the_learned_potential": {"cubic_cell_side_angstrom": 14.186, "positions_angstrom": {"Ge": [[13.727, 12.07, 6.282], [5.386, 5.049, 7.086], [6.757, 13.532, 1.122], [7.12, 7.848, 7.947], [10.183, 12.428, 11.054], [12.194, 3.965, 10.66], [3.863, 6.96, 6.653], [9.343, 1.764, 9.326], [0.984, 13.725, 2.649], [4.803, 1.597, 6.349], [2.662, 7.402, 11.846], [0.211, 5.085, 12.846], [8.722, 10.462, 11.715], [10.291, 4.627, 1.847], [7.091, 4.619, 5.228], [0.339, 0.442, 6.357], [0.465, 11.35, 3.062], [3.098, 0.62, 3.264], [0.156, 6.663, 9.519], [7.236, 0.549, 11.974], [9.626, 5.591, 8.113], [1.89, 6.388, 5.21], [13.209, 0.506, 10.641], [5.881, 6.623, 13.846], [10.152, 13.05, 8.55], [9.437, 7.366, 13.68], [5.11, 11.445, 12.355], [7.045, 6.102, 1.722], [8.617, 9.198, 9.448], [3.733, 9.83, 9.146], [12.021, 4.846, 7.106], [5.839, 9.83, 1.927], [5.486, 8.802, 6.268], [13.187, 12.554, 0.019], [4.963, 13.244, 2.742], [12.921, 5.935, 3.737], [2.837, 5.75, 0.922], [6.895, 8.68, 4.112], [8.364, 13.216, 4.099]], "Sb": [[1.757, 7.923, 3.015], [13.771, 3.372, 3.132], [9.776, 2.561, 4.861], [1.438, 11.01, 9.761], [7.569, 11.153, 0.235], [3.533, 3.268, 2.693], [12.835, 12.188, 11.57], [2.385, 10.297, 4.631], [2.462, 0.435, 11.872], [10.235, 10.823, 1.499], [10.676, 9.485, 6.783], [4.878, 1.017, 9.692]], "Se": [[13.594, 6.476, 6.047], [3.003, 7.582, 8.751], [6.109, 12.74, 4.768], [6.325, 12.963, 10.636], [7.652, 6.713, 12.243], [11.543, 2.643, 1.801], [13.098, 2.364, 12.184], [13.362, 7.988, 2.686], [3.866, 11.331, 1.862], [8.734, 3.284, 7.179], [5.846, 0.938, 13.845], [1.207, 0.614, 9.628], [9.862, 3.816, 10.606], [2.947, 0.104, 5.62], [5.371, 9.54, 10.843], [13.559, 3.905, 8.705], [2.588, 12.016, 12.06], [1.776, 5.236, 10.833], [0.055, 10.57, 0.842], [6.51, 5.787, 9.054], [5.903, 2.451, 4.466], [2.141, 3.987, 4.811], [6.221, 0.221, 7.587], [4.634, 8.567, 0.19], [1.161, 7.159, 13.875], [8.492, 0.477, 2.249], [0.571, 8.94, 11.067], [11.778, 0.885, 8.74], [6.65, 2.554, 10.798], [12.136, 11.497, 8.063], [11.08, 5.689, 14.08], [9.539, 0.219, 12.364], [9.848, 0.042, 5.628], [8.015, 3.952, 1.659], [0.818, 10.057, 6.758], [9.167, 10.993, 3.898], [8.687, 7.121, 6.239], [1.479, 3.572, 0.905], [4.345, 4.994, 13.208], [0.458, 0.229, 0.443], [11.225, 13.184, 1.196], [12.611, 11.353, 4.278], [10.53, 5.84, 3.89], [13.589, 0.571, 4.075], [12.551, 6.233, 11.356], [10.578, 9.197, 12.701], [5.68, 6.414, 3.642], [8.611, 7.929, 1.681], [12.252, 2.904, 5.66], [3.935, 3.221, 7.884], [8.549, 10.779, 7.552], [10.866, 8.26, 9.062], [4.693, 10.821, 7.232]]}}, "structure_relaxed_by_dft": {"cubic_cell_side_angstrom": 14.267, "positions_angstrom": {"Ge": [[13.914, 12.101, 6.319], [5.38, 5.005, 7.138], [6.852, 13.705, 1.127], [7.092, 7.888, 8.064], [10.308, 12.383, 11.042], [12.253, 4.069, 10.729], [3.835, 6.94, 6.683], [9.581, 1.513, 9.576], [1.008, 13.801, 2.678], [4.995, 1.55, 6.386], [2.804, 7.339, 11.957], [0.112, 5.279, 13.009], [8.774, 10.492, 11.819], [10.274, 4.716, 1.847], [7.118, 4.607, 5.321], [0.536, 0.421, 6.406], [0.467, 11.421, 3.06], [3.12, 0.646, 3.281], [0.128, 6.922, 9.67], [7.203, 0.487, 11.861], [9.485, 5.484, 8.149], [1.741, 6.314, 5.381], [13.348, 0.609, 10.866], [5.966, 6.777, 13.858], [10.341, 12.938, 8.509], [9.525, 7.502, 13.791], [5.202, 11.354, 12.387], [7.03, 6.247, 1.699], [8.72, 9.156, 9.543], [3.729, 9.839, 9.148], [11.987, 4.868, 7.23], [5.89, 10.012, 1.907], [5.502, 8.794, 6.314], [13.217, 12.666, 0.07], [5.016, 13.382, 2.684], [12.874, 5.948, 3.855], [2.924, 5.863, 0.885], [6.921, 8.752, 4.155], [8.433, 13.333, 4.149]], "Sb": [[1.709, 7.77, 3.126], [13.731, 3.391, 3.233], [9.83, 2.608, 4.834], [1.48, 11.081, 9.847], [7.68, 11.362, 0.275], [3.385, 3.356, 2.835], [12.921, 12.373, 11.711], [2.389, 10.228, 4.562], [2.811, 0.394, 11.977], [10.283, 10.94, 1.593], [10.72, 9.448, 6.778], [4.757, 0.612, 9.558]], "Se": [[13.521, 6.577, 6.172], [3.075, 7.551, 8.837], [6.159, 12.73, 4.669], [6.386, 12.875, 10.621], [7.773, 6.913, 12.288], [11.533, 2.727, 1.85], [13.067, 2.499, 12.348], [13.417, 7.912, 2.681], [3.893, 11.496, 1.775], [8.625, 3.313, 7.075], [6.021, 0.994, 13.83], [1.289, 0.708, 9.909], [9.924, 3.8, 10.538], [3.057, 0.033, 5.634], [5.377, 9.487, 10.811], [13.599, 3.964, 8.781], [2.709, 11.99, 12.089], [1.641, 5.308, 10.964], [14.248, 10.645, 0.851], [6.55, 5.751, 9.11], [5.91, 2.503, 4.462], [1.957, 3.897, 5.0], [6.541, 0.243, 7.492], [4.726, 8.737, 0.121], [1.245, 7.308, 13.97], [8.557, 0.548, 2.324], [0.62, 9.033, 11.187], [11.958, 0.796, 8.907], [6.422, 2.341, 10.625], [12.317, 11.406, 8.077], [11.112, 5.761, 14.176], [9.595, 0.316, 12.056], [9.917, 0.106, 5.674], [7.99, 4.07, 1.644], [0.86, 10.011, 6.692], [9.294, 11.118, 3.996], [8.609, 7.194, 6.276], [1.485, 3.706, 0.984], [4.412, 5.217, 13.071], [0.396, 0.25, 0.507], [11.23, 13.306, 1.19], [12.724, 11.457, 4.319], [10.479, 5.903, 3.913], [13.738, 0.566, 4.192], [12.528, 6.353, 11.452], [10.701, 9.318, 12.845], [5.64, 6.659, 3.578], [8.634, 8.038, 1.708], [12.283, 2.935, 5.728], [3.991, 3.138, 7.905], [8.671, 10.821, 7.662], [10.957, 8.2, 9.019], [4.681, 10.837, 7.218]]}}, "structure_as_vasp_had_left_it": {"cubic_cell_side_angstrom": 14.277, "positions_angstrom": {"Ge": [[13.945, 12.057, 6.324], [5.358, 5.019, 7.157], [6.869, 13.712, 1.081], [7.051, 7.894, 8.101], [10.386, 12.422, 11.034], [12.35, 4.097, 10.714], [3.801, 6.948, 6.667], [9.655, 1.505, 9.547], [1.003, 13.806, 2.705], [4.991, 1.531, 6.377], [2.889, 7.321, 11.969], [0.162, 5.306, 13.006], [8.887, 10.531, 11.852], [10.229, 4.666, 1.818], [7.105, 4.612, 5.348], [0.552, 0.379, 6.426], [0.471, 11.41, 3.059], [3.114, 0.663, 3.279], [0.188, 7.014, 9.665], [7.272, 0.513, 11.856], [9.462, 5.442, 8.226], [1.587, 6.32, 5.539], [13.416, 0.63, 10.854], [5.974, 6.794, 13.847], [10.405, 12.915, 8.484], [9.541, 7.484, 13.792], [5.232, 11.388, 12.393], [7.024, 6.25, 1.683], [8.686, 9.183, 9.575], [3.755, 9.883, 9.135], [11.911, 4.837, 7.283], [5.876, 10.014, 1.892], [5.487, 8.787, 6.314], [13.255, 12.678, 0.067], [5.017, 13.406, 2.642], [12.744, 5.958, 3.89], [2.925, 5.935, 0.935], [6.932, 8.742, 4.183], [8.435, 13.319, 4.125]], "Sb": [[1.626, 7.654, 3.193], [13.686, 3.418, 3.313], [9.773, 2.593, 4.841], [1.506, 11.136, 9.844], [7.684, 11.338, 0.233], [3.303, 3.406, 2.95], [13.0, 12.397, 11.708], [2.392, 10.149, 4.515], [2.833, 0.431, 11.994], [10.314, 10.927, 1.559], [10.693, 9.383, 6.799], [4.818, 0.665, 9.561]], "Se": [[13.239, 6.644, 6.211], [3.118, 7.586, 8.852], [6.155, 12.741, 4.634], [6.453, 12.9, 10.639], [7.787, 6.929, 12.275], [11.514, 2.699, 1.875], [13.143, 2.519, 12.338], [13.361, 7.878, 2.668], [3.887, 11.519, 1.731], [8.586, 3.294, 7.103], [6.08, 1.035, 13.815], [1.349, 0.739, 9.9], [10.01, 3.809, 10.509], [3.074, 0.0, 5.625], [5.414, 9.536, 10.801], [13.657, 4.019, 8.739], [2.741, 12.036, 12.092], [1.677, 5.342, 10.941], [14.275, 10.647, 0.841], [6.502, 5.757, 9.149], [5.914, 2.508, 4.468], [1.841, 3.89, 5.118], [6.531, 0.204, 7.488], [4.723, 8.755, 0.085], [1.275, 7.349, 13.963], [8.579, 0.523, 2.3], [0.657, 9.094, 11.198], [12.033, 0.798, 8.888], [6.516, 2.376, 10.613], [12.364, 11.35, 8.091], [11.107, 5.721, 14.174], [9.669, 0.338, 12.052], [9.893, 0.08, 5.675], [7.938, 4.05, 1.592], [0.898, 9.967, 6.673], [9.287, 11.101, 3.952], [8.59, 7.224, 6.302], [1.434, 3.797, 1.09], [4.417, 5.238, 13.052], [0.4, 0.262, 0.532], [11.252, 13.304, 1.174], [12.738, 11.426, 4.326], [10.351, 5.854, 3.887], [13.745, 0.562, 4.223], [12.587, 6.376, 11.462], [10.766, 9.29, 12.868], [5.643, 6.664, 3.571], [8.635, 8.045, 1.686], [12.222, 2.922, 5.756], [3.994, 3.113, 7.917], [8.686, 10.844, 7.694], [10.923, 8.193, 9.075], [4.698, 10.856, 7.182]]}}, "run_times": ["melt and quench on a learned NEP in LAMMPS, and an anneal on PET-MAD-S 1.6, 6 runs (96 to 104 atoms): 1,081 to 1,480 s each on 4 vCPUs (AMD EPYC).", "r²SCAN+rVV10 relaxation in our DFT code, 6 runs (96 to 104 atoms): 69 to 139 s each on 8 vCPUs (AMD EPYC).", "r²SCAN optical spectrum and HSE06 levels in our DFT code, 6 runs (96 to 104 atoms): 100 to 172 s each on 16 vCPUs (AMD EPYC)."]}